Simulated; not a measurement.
{"material": "amorphous In₅₄Ge₂₅Sn₁₅Zn₆ oxide", "family": "amorphous oxide semiconductors", "design": {"base": "In", "second": "Zn", "second_percent": 6, "third": "Sn", "third_percent": 15, "fourth": "Ge", "fourth_percent": 25}, "nominal_atomic_percent": {"Ge": 9.36, "In": 20.22, "O": 62.55, "Sn": 5.62, "Zn": 2.25}, "method": "One cell of this glass, which learned potentials quenched from the melt and DFT then relaxed. One cell's values scatter about the glass's. Springs kept the hot anions from pairing. So fast a quench leaves more disorder than a real glass has, and the composition may really crystallise or unmix. VASP then calculated the cells in r²SCAN+rVV10 at one k-point, without spin. A cell counts as relaxed if no force is over 0.15 eV/Å. A learned potential proposes how the ions follow a strain or a field, and directions in which it slides are pinned. That can leave one cell's modulus a fifth too high. The moduli are Voigt's averages, an upper bound. Neighbours are counted within 1.32 times the cation's usual distance to its three nearest anions, and their means are over the cations. The mean bond length averages each kind of bond's median. The formation energy is from the elements' crystals and molecules, whose runs had their own cutoff and k-meshes, with no correction. The electrons' responses are plain r²SCAN's. The spectrum is of independent electrons on a finer mesh, with the empty bands raised by HSE06's shift. Tauc's line is fitted where α is 30,000 to 200,000 per cm, and no gap is given where it ends well below the cells' lowest transitions. The index is at 633 nm, from ε∞ in a finite field, with that spectrum's dispersion.", "check_against_measurements": {"summary": "Against measurements on dense films and bulk glasses of oxides and oxynitrides, this method's mean error, and its root-mean-square error in a change, were: density 1% low and 5% (45 cases); Young's modulus 18% low and 21% (29 cases); index 1% high and 3% (34 cases); dielectric constant κ 3% low and 37% (76 cases); Tauc gap 13% low and 23% (31 cases, and 1 with no value). Over amorphous materials of all sorts, they were 1% high and 2% for 50 bond lengths, and 1% high and 13% for 53 coordination numbers. No formation energy or thermal conductivity was compared.", "properties": {"density": {"bar": "met", "least_change_taken_as_resolved": "12%"}, "Young's modulus": {"bar": "missed, with an error in a change of 21% (23% among films), against a bar of 11% and 64% for predicting no change", "least_change_taken_as_resolved": "26%"}, "refractive index": {"bar": "missed, with an error in a change of 4.1% among films, against a bar of 3.5% and 19% for predicting no change", "least_change_taken_as_resolved": "7%"}, "dielectric constant κ": {"bar": "missed, with an error in a change of 37% (45% among films), against a bar of 15% and 90% for predicting no change", "least_change_taken_as_resolved": "57%"}, "mean bond length": {"bar": "missed, with an error in a change of 2.7% among films, against a bar of 2% and 22% for predicting no change", "least_change_taken_as_resolved": "4%"}, "mean coordination number": {"bar": "missed, with an error in a change of 13% (15% among films), against a bar of 10% and 69% for predicting no change", "least_change_taken_as_resolved": "17%"}}}, "atoms_in_the_cell": {"Ge": 9, "In": 20, "O": 62, "Sn": 6, "Zn": 2}, "density_g_per_cm3": 6.237, "youngs_modulus_gpa": 89.523, "mean_coordination": 5.27, "mean_bond_length_angstrom": 2.051, "formation_energy_ev_per_atom": -1.752, "bulk_modulus_gpa": 101.426, "shear_modulus_gpa": 33.086, "failures": [], "structure_from_the_learned_potential": {"cubic_cell_side_angstrom": 10.856, "positions_angstrom": {"Ge": [[1.1, 9.702, 10.784], [2.744, 3.836, 7.84], [7.082, 0.37, 5.667], [2.867, 1.455, 10.096], [10.478, 9.379, 7.662], [8.85, 4.865, 4.624], [8.762, 6.101, 0.432], [2.362, 5.299, 3.501], [3.771, 6.058, 9.613]], "In": [[0.93, 1.411, 1.79], [3.953, 9.414, 8.823], [8.325, 6.929, 6.914], [0.413, 6.789, 1.798], [2.72, 8.899, 2.488], [4.189, 2.766, 4.606], [1.601, 7.514, 5.5], [5.666, 4.86, 6.835], [7.101, 2.201, 3.261], [7.756, 10.006, 8.852], [5.922, 0.807, 0.494], [8.71, 3.637, 7.67], [0.826, 2.794, 5.067], [8.148, 7.779, 3.317], [0.227, 6.617, 8.808], [1.139, 4.109, 10.802], [5.202, 1.779, 7.916], [5.105, 8.052, 5.666], [5.641, 9.552, 3.082], [8.843, 10.338, 1.4]], "O": [[9.64, 9.298, 3.063], [6.693, 6.178, 1.539], [8.557, 1.519, 1.927], [4.155, 0.004, 7.282], [10.603, 2.958, 0.969], [0.388, 8.751, 9.355], [10.642, 10.782, 0.487], [7.79, 0.249, 10.592], [2.408, 3.49, 3.73], [2.121, 10.59, 1.47], [1.325, 4.989, 2.026], [10.549, 5.982, 10.756], [3.871, 5.628, 2.572], [4.577, 0.725, 9.854], [6.229, 6.908, 6.97], [4.159, 3.2, 6.705], [9.399, 5.586, 8.043], [6.057, 1.747, 5.139], [6.518, 9.637, 5.14], [9.5, 9.662, 6.099], [10.47, 4.386, 4.487], [3.153, 4.936, 10.802], [3.118, 7.638, 9.51], [0.162, 1.286, 3.72], [1.56, 2.791, 7.049], [6.539, 3.551, 8.263], [4.618, 8.652, 1.415], [1.46, 8.24, 0.858], [1.038, 10.678, 7.139], [7.26, 8.988, 1.791], [5.289, 3.347, 2.686], [6.665, 2.704, 0.185], [6.979, 0.551, 7.43], [2.263, 5.59, 5.273], [8.91, 6.661, 4.884], [3.821, 5.334, 7.97], [5.796, 0.64, 2.488], [8.05, 7.471, 10.513], [1.255, 9.534, 4.677], [1.425, 4.829, 8.788], [9.96, 2.285, 6.524], [6.124, 7.333, 3.91], [9.775, 10.802, 8.538], [2.732, 2.315, 0.84], [5.096, 4.799, 4.896], [7.72, 4.31, 3.372], [7.823, 4.56, 6.046], [1.191, 1.993, 9.696], [5.913, 9.1, 9.628], [3.573, 2.8, 9.079], [1.745, 7.2, 3.377], [9.271, 6.476, 2.106], [3.25, 8.49, 6.619], [0.269, 7.734, 7.026], [5.503, 6.117, 10.006], [8.377, 0.752, 4.544], [2.754, 1.252, 4.884], [9.454, 2.522, 9.209], [8.286, 4.55, 10.71], [2.342, 10.533, 9.749], [8.874, 8.447, 8.157], [3.908, 9.306, 4.222]], "Sn": [[2.732, 10.43, 5.856], [10.252, 10.52, 4.547], [0.107, 1.509, 8.077], [8.746, 2.554, 0.209], [6.132, 7.761, 0.337], [5.811, 5.368, 3.151]], "Zn": [[6.387, 4.371, 10.118], [3.837, 3.859, 1.457]]}}, "structure_relaxed_by_dft": {"cubic_cell_side_angstrom": 10.841, "positions_angstrom": {"Ge": [[1.104, 9.686, 10.777], [2.743, 3.849, 7.81], [7.087, 0.367, 5.668], [2.868, 1.458, 10.067], [10.468, 9.36, 7.666], [8.847, 4.857, 4.598], [8.718, 6.096, 0.458], [2.349, 5.28, 3.485], [3.753, 6.053, 9.596]], "In": [[0.947, 1.415, 1.792], [3.944, 9.398, 8.796], [8.35, 6.932, 6.898], [0.382, 6.794, 1.826], [2.715, 8.865, 2.481], [4.19, 2.764, 4.591], [1.617, 7.463, 5.522], [5.672, 4.859, 6.818], [7.099, 2.21, 3.262], [7.749, 9.981, 8.862], [5.894, 0.827, 0.498], [8.693, 3.62, 7.644], [0.845, 2.784, 5.052], [8.151, 7.81, 3.348], [0.214, 6.609, 8.815], [1.122, 4.123, 10.796], [5.201, 1.779, 7.893], [5.112, 8.029, 5.657], [5.627, 9.561, 3.081], [8.829, 10.334, 1.398]], "O": [[9.655, 9.289, 3.055], [6.678, 6.153, 1.5], [8.54, 1.528, 1.926], [4.148, 0.002, 7.256], [10.583, 2.947, 0.965], [0.392, 8.739, 9.35], [10.626, 10.766, 0.493], [7.768, 0.27, 10.581], [2.415, 3.457, 3.674], [2.116, 10.564, 1.482], [1.304, 4.993, 2.013], [10.515, 5.984, 10.763], [3.865, 5.636, 2.568], [4.579, 0.729, 9.82], [6.253, 6.904, 6.954], [4.148, 3.194, 6.682], [9.394, 5.562, 8.022], [6.058, 1.751, 5.15], [6.509, 9.62, 5.137], [9.469, 9.63, 6.095], [10.461, 4.355, 4.447], [3.153, 4.929, 10.796], [3.103, 7.641, 9.502], [0.174, 1.275, 3.717], [1.529, 2.817, 7.042], [6.533, 3.539, 8.247], [4.611, 8.64, 1.419], [1.456, 8.21, 0.862], [1.03, 10.658, 7.12], [7.245, 8.997, 1.806], [5.288, 3.343, 2.686], [6.642, 2.715, 0.193], [6.974, 0.54, 7.431], [2.236, 5.519, 5.275], [8.924, 6.651, 4.879], [3.826, 5.345, 7.942], [5.777, 0.663, 2.497], [8.049, 7.502, 10.528], [1.25, 9.497, 4.68], [1.446, 4.856, 8.786], [9.933, 2.25, 6.497], [6.131, 7.319, 3.9], [9.755, 10.791, 8.531], [2.745, 2.295, 0.836], [5.081, 4.82, 4.887], [7.706, 4.315, 3.348], [7.813, 4.532, 6.014], [1.187, 1.996, 9.678], [5.897, 9.088, 9.608], [3.569, 2.808, 9.052], [1.742, 7.176, 3.397], [9.23, 6.469, 2.138], [3.255, 8.453, 6.616], [0.268, 7.712, 7.021], [5.493, 6.123, 9.974], [8.37, 0.734, 4.518], [2.749, 1.257, 4.894], [9.447, 2.53, 9.192], [8.269, 4.545, 10.688], [2.344, 10.52, 9.735], [8.871, 8.425, 8.169], [3.897, 9.288, 4.222]], "Sn": [[2.728, 10.401, 5.836], [10.25, 10.499, 4.556], [0.102, 1.505, 8.066], [8.726, 2.553, 0.2], [6.117, 7.76, 0.333], [5.804, 5.368, 3.136]], "Zn": [[6.363, 4.377, 10.104], [3.829, 3.844, 1.459]]}}, "run_times": ["melt and quench on the learned potential PET-MAD-S 1.6 (with VASP's single points, to correct its pressure), 6 runs (98 to 99 atoms): 4,107 to 7,948 s each on 16 vCPUs (AMD EPYC).", "r²SCAN+rVV10 relaxation in VASP, 6 runs (98 to 99 atoms): 1,065 to 5,375 s each on 16 vCPUs (AMD EPYC, Intel Xeon).", "r²SCAN response to a field in VASP, 4 runs (98 to 99 atoms): 1,768 to 4,342 s each on 16 vCPUs (AMD EPYC, Intel Xeon).", "r²SCAN+rVV10 force constants in VASP, 4 runs (98 to 99 atoms): 1,548 to 2,748 s each on 16 vCPUs (AMD EPYC, Intel Xeon).", "r²SCAN+rVV10 elastic constants in VASP, 5 runs (98 to 99 atoms): 3,035 to 3,830 s each on 16 vCPUs (AMD EPYC, Intel Xeon).", "HSE06 levels in VASP, 4 runs (98 to 99 atoms): 247 to 591 s each on 16 vCPUs (AMD EPYC, Intel Xeon).", "r²SCAN optical spectrum in VASP, 4 runs (98 to 99 atoms): 1,736 to 3,329 s each on 16 vCPUs (AMD EPYC).", "r²SCAN+rVV10 elastic constants in VASP, with no result: 3,573 s on 16 vCPUs (AMD EPYC).", "r²SCAN response to a field in VASP (again, by damped steps, as the Born charges had missed their sum rule) (98 atoms): 8,990 s on 16 vCPUs (AMD EPYC)."]}